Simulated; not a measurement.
{"formula": "Cs2S2O6", "space_group": "P6_3mc", "property": "large polarons", "method": {"name": "r²SCAN, by Fröhlich's model and Feynman's solution of it, from the band masses, the Born charges and the vibrations at Γ", "program": "dft", "known_error": "In our tests on six simple semiconductors and halides, the electrons' coupling lay within 20% of the value that follows from measurements in five (listed by Devreese, arXiv:cond-mat/0004497) and was half of it in CuCl (whose measured phonon we took from memory), and holes, edges of d or f bands and compounds of Pb, Bi or Po weren't tested."}, "notes": ["Masses are in electron masses, at the polar phonons' energy from each band edge, and α is the Fröhlich coupling. The model leaves out short-range forces, which can trap a carrier whatever its α.", "The remaining notes are on the crystal's structure and ground state.", "The gap in r²SCAN is typically 20 to 30% too narrow, by our tests."], "caution": "Some of these results are doubtful; see the notes after them.", "values": {"electron_frohlich_coupling": 6.22, "electron_polaron_binding_meV": null, "electron_polaron_mass_m_e": null, "hole_frohlich_coupling": 11.4, "hole_polaron_binding_meV": null, "hole_polaron_mass_m_e": null, "mean_longitudinal_polar_phonon_meV": 24}, "structure": {"cell": {"a": 6.349, "c": 11.672}, "sites": [["Cs", "2a", 0, 0, 0], ["Cs", "2b", "1/3", "2/3", 0.2395], ["S", "2b", "1/3", "2/3", 0.7207], ["S", "2b", "1/3", "2/3", 0.9053], ["O", "6c", 0.2044, 0.7956, 0.6909], ["O", "6c", 0.4619, 0.5381, 0.9376]], "relaxed_in": "r²SCAN", "starting_structure": "a measured one from the Crystallography Open Database"}, "ground_state": {"method": "r²SCAN", "program": "dft", "energy_above_hull_meV_per_atom": 18, "magnetic_order": "none"}, "notes_on_the_results": {"notes": ["ε∞ is 2.33 and ε₀ is 5.49, and 1/ε∞ − 1/ε₀, as a mean over directions, is 0.245. The longitudinal polar modes that screen most lie between 10 and 123 meV. One mean stands for them only roughly.", "Electrons, at Γ: the conductivity mass is 0.82, and α uses ⟨√m⟩² = 0.90. Summed over the polar modes, α is 6.22, and with a mean phonon of 23 meV the length √(ħ/2mω) is 13.5 Å. The polaron is bound by 164 meV, and its mass is 11. With the band's anisotropy, the coupling is taken to add to the polaron's mass as α = 6.88 would in a round band. By direction and band, the masses run from about 0.61 to 2.5 or more, so one mass stands for them only roughly. The polaron's binding and mass count as no value, since so strongly coupled a carrier may well trap itself and hop, which a large polaron's model doesn't describe.", "Holes, at Γ: the conductivity mass is 2.6, and α uses ⟨√m⟩² = 3.2. Summed over the polar modes, α is 11.37, and with a mean phonon of 24 meV the length √(ħ/2mω) is 7.1 Å. The polaron is bound by 395 meV, and its mass is 2100. With the band's anisotropy, the coupling is taken to add to the polaron's mass as α = 15.11 would in a round band. By direction and band, the masses run from about 1.1 to 6.4 or more, so one mass stands for them only roughly. The polaron's binding and mass count as no value, since so strongly coupled a carrier may well trap itself and hop, which a large polaron's model doesn't describe."]}, "run_times": {"this_property": ["r²SCAN DFPT Γ-point phonons, permittivity and Born charges with their ground state (20 atoms, 32 k-points, further k-points of its own for the field's response): 44 s on 16 vCPUs (AMD EPYC).", "r²SCAN single point with band energies (20 atoms, 32 k-points, bands at 42 k-points): 14 s on 16 vCPUs (AMD EPYC).", "Together these used 15 vCPU-minutes."]}}